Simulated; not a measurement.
{"formula": "Na3Sr2PaO6", "space_group": "C2/m", "property": "effective masses", "method": {"name": "r²SCAN without spin–orbit coupling or phonons, as the bare bands' conductivity masses, averaged over each edge's carriers at 300 K", "program": "The DFT code and BoltzTraP2 26.3.1"}, "notes": ["A carrier's mass is the harmonic mean over directions.", "The distance to the next band is the least at one k-point, among the states within 0.1 eV of the edge.", "In reality an actinide's 5f bands are much changed by spin–orbit coupling and by correlation, which are left out, so the figures for any edge that is made of them are only a rough guide.", "Coordinates of k are in the reciprocal axes of the conventional cell.", "The remaining notes are on the crystal's structure and ground state.", "Few compounds of Pa have been made, so a missing competing phase is likelier than usual.", "Where empty 5f levels set the gap, that in r²SCAN can be far narrower than a hybrid functional's, and we haven't tested it against measurement.", "With spin–orbit coupling a gap in r²SCAN is usually too narrow, so it needn't be nearer the real one than the gap without."], "caution": "Some of these results are doubtful; see the notes after them.", "structure": {"cell": {"a": 6.207, "b": 10.796, "c": 5.908, "beta": 110.53}, "sites": [["Na", "2a", 0, 0, 0], ["Na", "4g", 0, 0.3424, 0], ["Sr", "4h", 0, 0.1673, 0.5], ["Pa", "2d", 0, 0.5, 0.5], ["O", "4i", 0.2748, 0, 0.7146], ["O", "8j", 0.2206, 0.3525, 0.7221]], "relaxed_in": "r²SCAN", "starting_structure": "a calculated one from the Alexandria database"}, "values": {"electron_mass_mₑ": 19, "electron_masses_by_direction_mₑ": {"at 6° from a": 13, "along b": 17, "at 6° from the normal to the ab plane": 44}, "electron_density_of_states_mass_mₑ": 22, "effective_density_of_conduction_states_at_300_K_per_cm3": 2.5e+21, "conduction_bottom_at": "near k = (0.63, 0, −0.48)", "distance_to_the_next_conduction_band_eV": 0.6, "hole_mass_mₑ": 3.9, "hole_masses_by_direction_mₑ": {"at 7° from [101]": 2.3, "along b": 5.1, "at 4° from [10−1]": 8.1}, "hole_density_of_states_mass_mₑ": 9.6, "effective_density_of_valence_states_at_300_K_per_cm3": 7.4e+20, "valence_top_at": "near k = (0.74, 0, −0.29)", "distance_to_the_next_valence_band_eV": 0.0}, "ground_state": {"method": "r²SCAN", "program": "dft", "energy_above_hull_meV_per_atom": 0, "magnetic_order": "none"}, "notes_on_the_results": {"notes": ["HSE06 puts the conduction bottom at Γ, so the electrons' masses may differ from these."], "on_the_method": {"known_error": "We have no test on bands as narrow as its electrons' and holes', whose masses depend strongly on the functional, and whose real carriers often hop as small polarons."}}, "run_times": {"this_property": ["r²SCAN single point with band energies, 5 runs (12 atoms, 60 k-points): from 12 s to 21 s (both of those: bands at 320 k-points) on 16 vCPUs (Intel Xeon), summing to 80 s.", "r²SCAN single point with band energies (12 atoms, 60 k-points, bands at 2 k-points): 15 s on 4 vCPUs (Intel Xeon).", "BoltzTraP2, band interpolation and Boltzmann transport (12 atoms, 5 bands, 606 irreducible k-points): 8 s on 4 vCPUs (Intel Xeon).", "Together these used 23 vCPU-minutes."]}}